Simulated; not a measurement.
{"formula": "PuPdSn", "space_group": "P6_3/mmc", "property": "band gap", "method": {"name": "HSE06, without phonons or spin–orbit coupling", "program": "dft", "known_error": "In our tests HSE06 closed several narrow gaps, of up to 0.3 eV, and an optical one of 0.75 eV. A zero can also be false where the real crystal has a lower symmetry."}, "notes": ["The remaining notes are on the crystal's structure and ground state.", "A partly filled 5f shell has several states in r²SCAN, and a calculation can end in one that is up to 0.1 eV per atom above the lowest, with another gap and another ranking of the magnetic orders. In our tests, r²SCAN's volumes for metals with moments on plutonium ran from 6% too small to 10% too large.", "The ground state's moments on plutonium are the spins alone, without the orbital moments that spin–orbit coupling brings. The real moments on plutonium, and their order, may be quite different, and in many such metals they vanish.", "DFT can miss strong correlation in the 5f bands of plutonium, so the real states at the Fermi level may be quite different.", "r²SCAN can give a metal moments that are too large, or that the real one lacks, and can choose the wrong order."], "caution": "Some of these results are doubtful; see the notes after them.", "values": {"band_gap_eV": 0.0}, "structure": {"cell": {"a": 4.941, "c": 6.076}, "sites": [["Pu", "2a", 0, 0, 0], ["Pd", "2c", "1/3", "2/3", 0.25], ["Sn", "2d", "1/3", "2/3", 0.75]], "relaxed_in": "r²SCAN", "starting_structure": "a calculated one from the Open Quantum Materials Database"}, "ground_state": {"method": "r²SCAN", "program": "dft", "energy_above_hull_meV_per_atom": 40, "band_gap_eV": 0.0, "band_gap_with_spin_orbit_eV": 0.0, "magnetic_order": "antiferromagnetic", "kind_of_order_is_decided_in_this_method": false}, "notes_on_the_results": {"notes": ["HSE06's state is the lower of two that were found with the d or f orbitals filled differently, by 33 meV per atom.", "The remaining notes are on the crystal's structure and ground state.", "The crystal lies 40 meV per atom above another structure of this formula, one built by analogy with a form of CePdSn, in space group Pnma.", "The magnetic order is undecided, since the lowest states are too close to rank with confidence.", "In its magnetic order, a distortion strains the crystal by up to 0.6%, which is averaged out in the structure that is given."]}, "run_times": {"this_property": ["HSE06 single point with band energies, 2 runs (12 atoms, 64 k-points, bands at 8 k-points, spin-polarised): 33 min to 4.8 h each on 16 vCPUs (Intel Xeon).", "PBEsol+U single point, 4 runs (12 atoms, 12 k-points, spin-polarised): 17 to 77 s each on 4 vCPUs (Intel Xeon), summing to 2.8 min.", "PBEsol+U search for the lowest filling of the orbitals (12 atoms, 12 k-points, spin-polarised, light settings): 9.8 min on 4 vCPUs (Intel Xeon).", "Together these used 87 vCPU-hours."]}}